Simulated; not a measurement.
{"series": "on several surfaces: first AlMe₃ monomer binds at X–H and loses Me as CH₄; and in this step N₂O puts one oxygen into the grafted atom's bond to Me", "what_changes": "the surface", "about": "These values are gathered from the members' own records, and the series may have further members that aren't given here. A pair of members is compared in the methods that have both. The methods disagree on it if two put it in opposite orders, each by more than any stated margin, and it's otherwise too close to tell if one is within that margin. Signs are counted likewise. A percentage is null where the mean size is within the margin. Agreement between methods doesn't show that they're right.", "quantities": [{"quantity": "the barrier from the lowest earlier minimum on the surface to the saddle, in eV", "methods_and_checks": ["Plane-wave PAW DFT on slabs in the DFT code, with no zero-point terms. A learned potential proposed the structures, r²SCAN+rVV10 converged them, and any other method is a single point on those. This sort of step hasn't been checked against measurements. Where 17 of our saddles' energies from the gas were set against experiments, mostly for small molecules on silicon and metals, r²SCAN+rVV10 was off by 0.38 eV on average (70% of their mean size), and too low in 16. On the same structures the error was 0.30 eV (55%) in rev-vdW-DF2, 0.28 eV (51%) in RPBE. RPBE has no dispersion term, so can put a state that dispersion binds, as it does a large adsorbed molecule, far too high. The methods' agreement is therefore also counted without it."], "members": [{"member": "hydroxylated α-Al₂O₃(0001), with 15.3 bridging OH per nm²", "r²SCAN+rVV10": 1.49, "HSE06-D3(BJ)": 1.89, "rev-vdW-DF2": 1.38, "RPBE": 1.73, "ωB97M-V": 1.95}, {"member": "α-cristobalite SiO₂(101) with 4.9 single silanols per nm²", "r²SCAN+rVV10": 1.69, "HSE06-D3(BJ)": 1.99, "rev-vdW-DF2": 1.53, "RPBE": 1.77, "ωB97M-V": 1.92}], "agreement": {"margin": 0.03, "all methods but RPBE": {"on_each_member's_sign": {"agree": 2, "disagree": 0}, "on_each_pair's_order": {"agree": 0, "disagree": 0, "too_close_to_tell": 1}}, "all methods": {"on_each_member's_sign": {"agree": 2, "disagree": 0}, "on_each_pair's_order": {"agree": 0, "disagree": 0, "too_close_to_tell": 1}}, "HSE06-D3(BJ) against r²SCAN+rVV10": {"on_each_member's_sign": {"agree": 2, "disagree": 0}, "on_each_pair's_order": {"agree": 1, "disagree": 0}, "mean_difference": 0.35, "mean_absolute_difference_as_percent_of_the_mean_size": 22.0, "mean_absolute_difference_in_changes_between_members_as_percent_of_their_mean_size": 50.0}, "rev-vdW-DF2 against r²SCAN+rVV10": {"on_each_member's_sign": {"agree": 2, "disagree": 0}, "on_each_pair's_order": {"agree": 1, "disagree": 0}, "mean_difference": -0.135, "mean_absolute_difference_as_percent_of_the_mean_size": 8.5, "mean_absolute_difference_in_changes_between_members_as_percent_of_their_mean_size": 25.0}, "ωB97M-V against r²SCAN+rVV10": {"on_each_member's_sign": {"agree": 2, "disagree": 0}, "on_each_pair's_order": {"agree": 0, "disagree": 0, "too_close_to_tell": 1}, "mean_difference": 0.345, "mean_absolute_difference_as_percent_of_the_mean_size": 21.7, "mean_absolute_difference_in_changes_between_members_as_percent_of_their_mean_size": 115.0}, "RPBE against r²SCAN+rVV10": {"on_each_member's_sign": {"agree": 2, "disagree": 0}, "on_each_pair's_order": {"agree": 1, "disagree": 0}, "mean_difference": 0.16, "mean_absolute_difference_as_percent_of_the_mean_size": 10.1, "mean_absolute_difference_in_changes_between_members_as_percent_of_their_mean_size": 80.0}}}, {"quantity": "the largest rise on the whole way from the reactants to the products, any desorption included, in eV", "methods_and_checks": ["Plane-wave PAW DFT on slabs in the DFT code, with no zero-point terms. A learned potential proposed the structures, r²SCAN+rVV10 converged them, and any other method is a single point on those. This sort of step hasn't been checked against measurements. Where 17 of our saddles' energies from the gas were set against experiments, mostly for small molecules on silicon and metals, r²SCAN+rVV10 was off by 0.38 eV on average (70% of their mean size), and too low in 16. On the same structures the error was 0.30 eV (55%) in rev-vdW-DF2, 0.28 eV (51%) in RPBE. RPBE has no dispersion term, so can put a state that dispersion binds, as it does a large adsorbed molecule, far too high. The methods' agreement is therefore also counted without it."], "members": [{"member": "hydroxylated α-Al₂O₃(0001), with 15.3 bridging OH per nm²", "r²SCAN+rVV10": 1.49, "HSE06-D3(BJ)": 1.89, "rev-vdW-DF2": 1.38, "RPBE": 1.78, "ωB97M-V": 1.95}, {"member": "α-cristobalite SiO₂(101) with 4.9 single silanols per nm²", "r²SCAN+rVV10": 1.69, "HSE06-D3(BJ)": 1.99, "rev-vdW-DF2": 1.53, "RPBE": 1.84, "ωB97M-V": 1.92}], "agreement": {"margin": 0.03, "all methods but RPBE": {"on_each_member's_sign": {"agree": 2, "disagree": 0}, "on_each_pair's_order": {"agree": 0, "disagree": 0, "too_close_to_tell": 1}}, "all methods": {"on_each_member's_sign": {"agree": 2, "disagree": 0}, "on_each_pair's_order": {"agree": 0, "disagree": 0, "too_close_to_tell": 1}}, "HSE06-D3(BJ) against r²SCAN+rVV10": {"on_each_member's_sign": {"agree": 2, "disagree": 0}, "on_each_pair's_order": {"agree": 1, "disagree": 0}, "mean_difference": 0.35, "mean_absolute_difference_as_percent_of_the_mean_size": 22.0, "mean_absolute_difference_in_changes_between_members_as_percent_of_their_mean_size": 50.0}, "rev-vdW-DF2 against r²SCAN+rVV10": {"on_each_member's_sign": {"agree": 2, "disagree": 0}, "on_each_pair's_order": {"agree": 1, "disagree": 0}, "mean_difference": -0.135, "mean_absolute_difference_as_percent_of_the_mean_size": 8.5, "mean_absolute_difference_in_changes_between_members_as_percent_of_their_mean_size": 25.0}, "ωB97M-V against r²SCAN+rVV10": {"on_each_member's_sign": {"agree": 2, "disagree": 0}, "on_each_pair's_order": {"agree": 0, "disagree": 0, "too_close_to_tell": 1}, "mean_difference": 0.345, "mean_absolute_difference_as_percent_of_the_mean_size": 21.7, "mean_absolute_difference_in_changes_between_members_as_percent_of_their_mean_size": 115.0}, "RPBE against r²SCAN+rVV10": {"on_each_member's_sign": {"agree": 2, "disagree": 0}, "on_each_pair's_order": {"agree": 1, "disagree": 0}, "mean_difference": 0.22, "mean_absolute_difference_as_percent_of_the_mean_size": 13.8, "mean_absolute_difference_in_changes_between_members_as_percent_of_their_mean_size": 70.0}}}, {"quantity": "the saddle's energy from the gas, in eV", "methods_and_checks": ["Plane-wave PAW DFT on slabs in the DFT code, with no zero-point terms. A learned potential proposed the structures, r²SCAN+rVV10 converged them, and any other method is a single point on those. This sort of step hasn't been checked against measurements. Where 17 of our saddles' energies from the gas were set against experiments, mostly for small molecules on silicon and metals, r²SCAN+rVV10 was off by 0.38 eV on average (70% of their mean size), and too low in 16. On the same structures the error was 0.30 eV (55%) in rev-vdW-DF2, 0.28 eV (51%) in RPBE. RPBE has no dispersion term, so can put a state that dispersion binds, as it does a large adsorbed molecule, far too high. The methods' agreement is therefore also counted without it."], "members": [{"member": "hydroxylated α-Al₂O₃(0001), with 15.3 bridging OH per nm²", "r²SCAN+rVV10": 1.13, "HSE06-D3(BJ)": 1.53, "rev-vdW-DF2": 1.08, "RPBE": 1.78, "ωB97M-V": 1.57}, {"member": "α-cristobalite SiO₂(101) with 4.9 single silanols per nm²", "r²SCAN+rVV10": 1.37, "HSE06-D3(BJ)": 1.69, "rev-vdW-DF2": 1.29, "RPBE": 1.84, "ωB97M-V": 1.58}], "agreement": {"margin": 0.03, "all methods but RPBE": {"on_each_member's_sign": {"agree": 2, "disagree": 0}, "on_each_pair's_order": {"agree": 0, "disagree": 0, "too_close_to_tell": 1}}, "all methods": {"on_each_member's_sign": {"agree": 2, "disagree": 0}, "on_each_pair's_order": {"agree": 0, "disagree": 0, "too_close_to_tell": 1}}, "HSE06-D3(BJ) against r²SCAN+rVV10": {"on_each_member's_sign": {"agree": 2, "disagree": 0}, "on_each_pair's_order": {"agree": 1, "disagree": 0}, "mean_difference": 0.36, "mean_absolute_difference_as_percent_of_the_mean_size": 28.8, "mean_absolute_difference_in_changes_between_members_as_percent_of_their_mean_size": 33.3}, "rev-vdW-DF2 against r²SCAN+rVV10": {"on_each_member's_sign": {"agree": 2, "disagree": 0}, "on_each_pair's_order": {"agree": 1, "disagree": 0}, "mean_difference": -0.065, "mean_absolute_difference_as_percent_of_the_mean_size": 5.2, "mean_absolute_difference_in_changes_between_members_as_percent_of_their_mean_size": 12.5}, "ωB97M-V against r²SCAN+rVV10": {"on_each_member's_sign": {"agree": 2, "disagree": 0}, "on_each_pair's_order": {"agree": 0, "disagree": 0, "too_close_to_tell": 1}, "mean_difference": 0.325, "mean_absolute_difference_as_percent_of_the_mean_size": 26.0, "mean_absolute_difference_in_changes_between_members_as_percent_of_their_mean_size": 95.8}, "RPBE against r²SCAN+rVV10": {"on_each_member's_sign": {"agree": 2, "disagree": 0}, "on_each_pair's_order": {"agree": 1, "disagree": 0}, "mean_difference": 0.56, "mean_absolute_difference_as_percent_of_the_mean_size": 44.8, "mean_absolute_difference_in_changes_between_members_as_percent_of_their_mean_size": 75.0}}}, {"quantity": "the adsorption energy, in eV", "methods_and_checks": ["Plane-wave PAW DFT on slabs in the DFT code, with no zero-point terms. A learned potential proposed the structures, r²SCAN+rVV10 converged them, and any other method is a single point on those. This sort of step hasn't been checked against measurements. Where 17 of our saddles' energies from the gas were set against experiments, mostly for small molecules on silicon and metals, r²SCAN+rVV10 was off by 0.38 eV on average (70% of their mean size), and too low in 16. On the same structures the error was 0.30 eV (55%) in rev-vdW-DF2, 0.28 eV (51%) in RPBE. RPBE has no dispersion term, so can put a state that dispersion binds, as it does a large adsorbed molecule, far too high. The methods' agreement is therefore also counted without it."], "members": [{"member": "hydroxylated α-Al₂O₃(0001), with 15.3 bridging OH per nm²", "r²SCAN+rVV10": -0.35, "HSE06-D3(BJ)": -0.35, "rev-vdW-DF2": -0.3, "RPBE": 0.05, "ωB97M-V": -0.38}, {"member": "α-cristobalite SiO₂(101) with 4.9 single silanols per nm²", "r²SCAN+rVV10": -0.32, "HSE06-D3(BJ)": -0.3, "rev-vdW-DF2": -0.25, "RPBE": 0.07, "ωB97M-V": -0.33}], "agreement": {"margin": 0.03, "all methods but RPBE": {"on_each_member's_sign": {"agree": 2, "disagree": 0}, "on_each_pair's_order": {"agree": 0, "disagree": 0, "too_close_to_tell": 1}}, "all methods": {"on_each_member's_sign": {"agree": 0, "disagree": 2}, "on_each_pair's_order": {"agree": 0, "disagree": 0, "too_close_to_tell": 1}}, "HSE06-D3(BJ) against r²SCAN+rVV10": {"on_each_member's_sign": {"agree": 2, "disagree": 0}, "on_each_pair's_order": {"agree": 0, "disagree": 0, "too_close_to_tell": 1}, "mean_difference": 0.01, "mean_absolute_difference_as_percent_of_the_mean_size": 3.0, "mean_absolute_difference_in_changes_between_members_as_percent_of_their_mean_size": null}, "rev-vdW-DF2 against r²SCAN+rVV10": {"on_each_member's_sign": {"agree": 2, "disagree": 0}, "on_each_pair's_order": {"agree": 0, "disagree": 0, "too_close_to_tell": 1}, "mean_difference": 0.06, "mean_absolute_difference_as_percent_of_the_mean_size": 17.9, "mean_absolute_difference_in_changes_between_members_as_percent_of_their_mean_size": null}, "ωB97M-V against r²SCAN+rVV10": {"on_each_member's_sign": {"agree": 2, "disagree": 0}, "on_each_pair's_order": {"agree": 0, "disagree": 0, "too_close_to_tell": 1}, "mean_difference": -0.02, "mean_absolute_difference_as_percent_of_the_mean_size": 6.0, "mean_absolute_difference_in_changes_between_members_as_percent_of_their_mean_size": null}, "RPBE against r²SCAN+rVV10": {"on_each_member's_sign": {"agree": 0, "disagree": 2}, "on_each_pair's_order": {"agree": 0, "disagree": 0, "too_close_to_tell": 1}, "mean_difference": 0.395, "mean_absolute_difference_as_percent_of_the_mean_size": 117.9, "mean_absolute_difference_in_changes_between_members_as_percent_of_their_mean_size": null}}}, {"quantity": "the reaction energy, in eV", "methods_and_checks": ["Plane-wave PAW DFT on slabs in the DFT code, with no zero-point terms. A learned potential proposed the structures, r²SCAN+rVV10 converged them, and any other method is a single point on those. This sort of step hasn't been checked against measurements. Where 17 of our saddles' energies from the gas were set against experiments, mostly for small molecules on silicon and metals, r²SCAN+rVV10 was off by 0.38 eV on average (70% of their mean size), and too low in 16. On the same structures the error was 0.30 eV (55%) in rev-vdW-DF2, 0.28 eV (51%) in RPBE. RPBE has no dispersion term, so can put a state that dispersion binds, as it does a large adsorbed molecule, far too high. The methods' agreement is therefore also counted without it."], "members": [{"member": "hydroxylated α-Al₂O₃(0001), with 15.3 bridging OH per nm²", "r²SCAN+rVV10": -3.45, "HSE06-D3(BJ)": -3.56, "rev-vdW-DF2": -3.31, "RPBE": -3.11, "ωB97M-V": -4.03}, {"member": "α-cristobalite SiO₂(101) with 4.9 single silanols per nm²", "r²SCAN+rVV10": -3.54, "HSE06-D3(BJ)": -3.65, "rev-vdW-DF2": -3.42, "RPBE": -3.19, "ωB97M-V": -4.12}], "agreement": {"margin": 0.03, "all methods but RPBE": {"on_each_member's_sign": {"agree": 2, "disagree": 0}, "on_each_pair's_order": {"agree": 1, "disagree": 0}}, "all methods": {"on_each_member's_sign": {"agree": 2, "disagree": 0}, "on_each_pair's_order": {"agree": 1, "disagree": 0}}, "HSE06-D3(BJ) against r²SCAN+rVV10": {"on_each_member's_sign": {"agree": 2, "disagree": 0}, "on_each_pair's_order": {"agree": 1, "disagree": 0}, "mean_difference": -0.11, "mean_absolute_difference_as_percent_of_the_mean_size": 3.1, "mean_absolute_difference_in_changes_between_members_as_percent_of_their_mean_size": 0.0}, "rev-vdW-DF2 against r²SCAN+rVV10": {"on_each_member's_sign": {"agree": 2, "disagree": 0}, "on_each_pair's_order": {"agree": 1, "disagree": 0}, "mean_difference": 0.13, "mean_absolute_difference_as_percent_of_the_mean_size": 3.7, "mean_absolute_difference_in_changes_between_members_as_percent_of_their_mean_size": 22.2}, "ωB97M-V against r²SCAN+rVV10": {"on_each_member's_sign": {"agree": 2, "disagree": 0}, "on_each_pair's_order": {"agree": 1, "disagree": 0}, "mean_difference": -0.58, "mean_absolute_difference_as_percent_of_the_mean_size": 16.6, "mean_absolute_difference_in_changes_between_members_as_percent_of_their_mean_size": 0.0}, "RPBE against r²SCAN+rVV10": {"on_each_member's_sign": {"agree": 2, "disagree": 0}, "on_each_pair's_order": {"agree": 1, "disagree": 0}, "mean_difference": 0.345, "mean_absolute_difference_as_percent_of_the_mean_size": 9.9, "mean_absolute_difference_in_changes_between_members_as_percent_of_their_mean_size": 11.1}}}]}